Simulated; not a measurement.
{"what": "Modifying a surface, as before an etch: added H, on bare Ru(10-10)", "coverage": "1 H atom in the cell, which is 1.1 per nm², or 1/8 for each (1×1) cell of the unreconstructed face", "series": "The coverage changes, through 1, 2, 4, 6, 8, 12, 16 and 24 in the cell.", "method": "Plane-wave PAW DFT in our DFT code, with a smooth cutoff centred on 570 eV, a shifted 3×4 mesh, a dipole correction, and Gaussian smearing of 0.2 eV, extrapolated to zero. Slabs and gases were relaxed in r²SCAN+rVV10. RPBE and rev-vdW-DF2 are single points on the r²SCAN+rVV10 structures and lattice, and of those only rev-vdW-DF2 has dispersion. The cell keeps the untreated lattice, so a modified layer can be strained. Energies have no zero-point, thermal or spin–orbit terms, and none is a barrier. Each slab's energy had a search for lower electronic states, spin-polarised ones included. Each gas is the lowest of a few shapes, in each functional's own lowest spin, which needn't be the measured ground state.", "starting_surface": "Ru₆₄, over 91.7 Å². The slab was cut from the bulk crystal, with 8 atomic layers. The lowest 2 are held at the bulk's places.", "search": "Basin hopping with short anneals, on the learned potentials PET-MAD-XS and PET-MAD-S (1.6), which have no spin, tried 6,978 structures, with the added atoms on the surface, in its bonds and beneath it. The lowest structures with other added elements were also tried here, first on a learned potential. The surface's own atoms could move, but none was added or lost. A structure didn't count if a molecule had come off (but for a hydride that hydrogen bonds hold), if two like added atoms had bonded, if one lay among the held atoms, or if it stood over 6 Å above the starting top. DFT calculated 4 of them and relaxed 3, with PET-MAD-S choosing the optimiser's steps. The lowest in this cell needn't be the real surface's form, nor one that it can reach.", "known_errors": "This kind's check against measurements passed for structures, and missed for energies and levels. In r²SCAN+rVV10, 25 bond lengths of adatoms on metals, Si and Ge were off by a mean 1.3% (0.03 Å), and the commonest site was right in all 30 layers, though for I on Ni(100) the lowest structure was a rebuilt one, and not the measured overlayer. It overbound H, O, Cl and I on metals by a mean 12% of the bond to the free atom (0.41 eV in 14 cases, against a mark of 8%), and by 28% in the four with a halogen. On those 14, rev-vdW-DF2 erred by 12% and RPBE by 5%. They take the lowest calculated coverage, which can be below the measured one. In r²SCAN+rVV10, eight changes of a work function, ionisation energy or electron affinity were off by a mean 38% (0.51 eV, against a mark of 25%), and 11 of 12 measured signs were right. The largest error was 87% (2.6 eV), for O on diamond, where the search found a rebuilt layer that the real surface needn't have. Against nine measured enthalpies of reactions among main-group gases, the bare electronic energies were off by a mean 2% (0.16 eV) in r²SCAN+rVV10, 8% in RPBE, 5% in rev-vdW-DF2 and 2% in HSE06. Against four of tungsten's fluorides, which also lack spin–orbit coupling, r²SCAN+rVV10 overbound by a mean 7% (0.9 eV). Removal energies haven't been checked against measurements, and aren't etch rates. They can jump by several eV between coverages, with how well the hole heals. Of about 1,600 whose remaining atoms another calculation also reached, a fifth were over 10% lower with the rest in its lowest known form. RPBE's removal energies can be far below the others'. In one test each on Si, TiN and HfO₂, relaxing the slabs in RPBE at its own volume raised them by 1, 5 and 19% (up to 0.65 eV), which closed under a fifth of that difference. A second search, twice as hard and from another seed, ended over 0.05 eV a cell above or below the first in 3 of 78 plain overlayers, and in 33 of 76 rebuilt layers. Those 33 differed by a median 3% of the mean reaction energy (0.04 eV), and four by over 10%. On the same structures and one k-point, VASP differed from our DFT code by a mean 0.7% in both 173 reaction energies (0.01 eV) and 100 removal energies (0.03 eV).", "doubts": ["Some of these results are doubtful; see the notes after them."], "lowest_structure_in_r²SCAN+rVV10": "The added atoms lie on the surface, and break none of its back bonds.", "reaction_energies_eV (negative is downhill)": [{"reaction": "1/2 H₂(g) → H(surface)", "mean_from_the_starting_surface": {"r²SCAN+rVV10": -0.63, "RPBE": -0.42, "rev-vdW-DF2": -0.55}, "methods_on_its_sign": "they agree"}, {"reaction": "H(g) → H(surface)", "mean_from_the_starting_surface": {"r²SCAN+rVV10": -2.96, "RPBE": -2.71, "rev-vdW-DF2": -2.98}, "methods_on_its_sign": "they agree"}], "taking_off_an_atom": {"about": "The energy to take one atom of the surface into the gas, alone or with ligands from within 5 Å. PET-MAD-S ranked up to 12 unlike atoms that have enough within that reach, mostly with only their own and the nearest others, and DFT relaxed what the easiest of those left behind. That had no further search, so each value is an upper bound on its reaction's energy in this cell. A lone atom was taken from a modified site. Bonds and moves are net changes, since a like atom can drop into the hole. Only these products were tried.", "from_this_surface": [{"leaves_as": "Ru(g)", "its_unpaired_electrons_in_r²SCAN+rVV10": 4, "energy_eV": {"r²SCAN+rVV10": 7.94, "RPBE": 6.98, "rev-vdW-DF2": 8.27}, "methods_on_the_sign": "they agree", "bonds_cut": {"Ru–Ru": 8, "Ru–H": 1}, "net_bonds_gained_by_the_rest": {"Ru–H": 1}, "atoms_tried": 1, "largest_move_of_the_rest_Å": 1.09, "doubts": ["Some of these results are doubtful; see the notes after them."], "notes_on_the_results": {"doubts": ["It's magnetic in r²SCAN+rVV10 (13.2 μB over all atoms) but hardly or not at all in RPBE, so that may be r²SCAN's known excess of magnetism.", "In r²SCAN+rVV10 the program warned of: unconfirmed state.", "In RPBE the program warned of: unconfirmed state.", "In rev-vdW-DF2 the program warned of: unconfirmed state."]}}], "from_the_starting_surface": [{"leaves_as": "Ru(g)", "its_unpaired_electrons_in_r²SCAN+rVV10": 4, "energy_eV": {"r²SCAN+rVV10": 7.91, "RPBE": 6.92, "rev-vdW-DF2": 8.22}, "methods_on_the_sign": "they agree", "bonds_cut": {"Ru–Ru": 8}, "atoms_tried": 3, "largest_move_of_the_rest_Å": 0.07, "doubts": ["Some of these results are doubtful; see the notes after them."], "notes_on_the_results": {"doubts": ["It's magnetic in r²SCAN+rVV10 (13.0 μB over all atoms) but hardly or not at all in RPBE, so that may be r²SCAN's known excess of magnetism.", "In r²SCAN+rVV10 the program warned of: unconfirmed state.", "In RPBE the program warned of: unconfirmed state.", "In rev-vdW-DF2 the program warned of: unconfirmed state."]}}]}, "the_modified_layer": {"about": "All in r²SCAN+rVV10, as means over each group. For the surface's own atoms, two numbers are the values before and after the modification. Bonds are judged by distance. A back bond joins two of the starting surface's atoms, other than H and terminal groups, and counts as broken once it's 25% longer or another atom has gone into it. ICOHP (more negative for a stronger covalent bond, and not a bond energy) and the bond order ICOBI come from our DFT code's own, still provisional projection, and compare only between bonds of the same elements. Bader's charges are left out where their basins are in doubt. Löwdin's depend on the projection, and show only trends.", "added_atoms": [{"atoms": "1 H, bonded to 2 Ru", "height_over_those_Å": 1.23, "Bader_charge_e": -0.27, "Löwdin_charge_e": -0.2, "H–Ru": {"length_Å": 1.806, "ICOHP_eV": -2.14, "ICOBI": 0.34}}], "lowest_and_highest_added_atom_over_the_starting_top_Å": [1.26, 1.26], "mean_distance_to_the_nearest_like_added_atom_Å": {"H": 8.5}, "the_surface's_atoms": [{"atoms": "2 Ru, bonded to 1 H of the added atoms", "rise_Å": 0.03, "Bader_charge_e": [-0.04, 0.06], "change_of_Löwdin_charge_e": 0.06, "size_of_the_Hirshfeld_moment_μB": [0.75, 0.62], "back_bonds_an_atom": {"before": 8.0, "kept": 8.0}, "kept_back_bonds": {"to": "Ru", "length_Å": [2.627, 2.638], "ICOHP_eV": [-1.64, -1.55], "ICOBI": [0.386, 0.355]}}], "broken_back_bonds_in_the_cell": 0, "the_cell's_net_and_summed_absolute_moments_μB": {"before": [-0.0, 13.8], "after": [0.0, 13.7], "note": "6.9 of that last sum lies on the held atoms at the slab's back, and not in the modified layer."}}, "levels_eV": {"work_function_before_and_after": {"r²SCAN+rVV10": [4.86, 4.95], "RPBE": [4.57, 4.68], "rev-vdW-DF2": [5.01, 5.11]}, "its_change": {"r²SCAN+rVV10": 0.09, "RPBE": 0.11, "rev-vdW-DF2": 0.1}}, "other_structures": {"others_that_r²SCAN+rVV10_relaxed_to_within_0.01_to_0.2_eV_a_cell": 2, "some_with_other_sites_or_bonds (which needn't be the next lowest)": [{"r²SCAN+rVV10_energy_above_this_one_eV_a_cell": 0.01, "added_atoms": "1 H bonded to 3 Ru. Broken bonds of the surface's own: 0."}]}, "structure": {"about": "Relaxed in r²SCAN+rVV10, in Cartesian Å, and without its 32 deepest atoms.", "cell": [[10.788, 0.0, 0.0], [0.0, 8.504, 0.0], [0.0, 0.0, 27.0]], "added": ["H 6.74 7.44 10.90"], "others": ["Ru 5.42 7.44 9.67", "Ru 8.07 7.44 9.67", "Ru 0.01 7.44 9.64", "Ru 2.69 7.44 9.64", "Ru 10.79 3.19 9.64", "Ru 2.70 3.19 9.64", "Ru 5.39 3.19 9.63", "Ru 8.10 3.19 9.63", "Ru 1.35 1.06 8.96", "Ru 1.35 5.31 8.96", "Ru 9.44 1.05 8.96", "Ru 9.44 5.33 8.96", "Ru 4.05 1.05 8.96", "Ru 4.05 5.33 8.96", "Ru 6.74 1.07 8.95", "Ru 6.74 5.30 8.95", "Ru 6.74 7.44 7.44", "Ru 1.35 7.44 7.42", "Ru 9.44 3.19 7.42", "Ru 4.05 3.19 7.42", "Ru 1.35 3.19 7.42", "Ru 6.74 3.19 7.42", "Ru 9.46 7.44 7.40", "Ru 4.03 7.44 7.40", "Ru 8.09 5.32 6.65", "Ru 5.39 1.06 6.65", "Ru 5.39 5.32 6.65", "Ru 8.09 1.06 6.65", "Ru 10.79 1.07 6.65", "Ru 10.79 5.31 6.65", "Ru 2.70 1.07 6.65", "Ru 2.70 5.31 6.65"]}, "notes_on_the_results": {"doubts": ["It's magnetic in r²SCAN+rVV10 (13.7 μB over all atoms) but hardly or not at all in RPBE, so that may be r²SCAN's known excess of magnetism.", "Of the starting surface: It's magnetic in r²SCAN+rVV10 (13.8 μB over all atoms) but hardly or not at all in RPBE, so that may be r²SCAN's known excess of magnetism."]}, "run_times": ["r²SCAN+rVV10 relaxation of the starting surface in our DFT code, with other functionals' single points (64 atoms): 5,924 s on 16 vCPUs (AMD EPYC).", "r²SCAN+rVV10 relaxations of a gas in our DFT code, with other functionals' single points, 3 runs (1 to 2 atoms): 29 to 407 s each on 8 vCPUs (AMD EPYC).", "relaxations with the treatment undone, on the learned potential PET-MAD-S (1.6): 24 s on 32 vCPUs (Intel Xeon).", "r²SCAN+rVV10 relaxations of the surfaces that products leave behind, in our DFT code, with other functionals' single points, 2 runs (63 to 64 atoms): 2,002 to 2,655 s each on 32 vCPUs (AMD EPYC, Intel Xeon).", "basin hopping on the learned potentials PET-MAD-XS and PET-MAD-S (1.6), 2 runs (65 atoms): 436 to 489 s each on 16 vCPUs (AMD EPYC, Intel Xeon).", "r²SCAN+rVV10 relaxations of a coverage's candidates in our DFT code, with other functionals' single points (65 atoms): 3,527 s on 32 vCPUs (AMD EPYC).", "relaxations with a learned potential, and not DFT (65 atoms): 1 s on one shared H100."]}